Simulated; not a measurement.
{"formula": "Ca2Rh4InAs3", "space_group": "P-4m2", "property": "orbital make-up of the electronic states", "method": {"name": "r²SCAN, with Löwdin's projections of the states", "program": "our DFT code", "known_error": "In our tests on 61 crystals, our DFT code and VASP agreed within 0.05 eV on a centre and 1 point on a share nine times in ten, but another choice of orbitals often changes a share by 10 to 60% of itself, and typically moves a centre by 0.1 eV, or by 0.3 for an early metal's d and 0.7 for a metal's p."}, "notes": ["Our DFT code projects the states on free atoms' orbitals, made orthogonal by Löwdin's method, and our own script averages over energy, so counts and shares are approximate.", "A shell's centre is the mean energy of the middle 80% of its filled states, over all its element's atoms, and its marks are the means around their 10% and 90% points. Its count includes its share of the bonds, so a formally empty shell has one too.", "Energies are from the Fermi level, and states are counted down to −12 eV, or −17 for In 5s, In 5p, As 4s and As 4p. A shell may have gaps between its marks, so its centre is a mean and needn't be a level. Weight in a distant band can pull a mark far out, and the centre too.", "Densities of states are of both spins, and are converged to about 5%, except beside narrow peaks and in dips. Those at the Fermi level are averaged over about 0.1 eV, so beside a steep edge they take in its tail.", "The rest of the states lies in shells that aren't named, such as most elements' outer s, or in no orbital, as between the atoms. Most metals' empty p shells aren't projected on, so their neighbours' counts and shares take in part of that weight.", "The empty d shell of Ca is projected on for the shares, and not for the counts.", "The d shell of Ca is wide enough to take in part of the neighbours' states, so its weight at the Fermi level can be too high.", "These states are calculated without spin–orbit coupling, which would split In 5p."], "structure": {"cell": {"a": 4.147, "c": 10.691}, "sites": [["Ca", "2g", 0, 0.5, 0.2435], ["Rh", "1a", 0, 0, 0], ["Rh", "1b", 0.5, 0.5, 0], ["Rh", "2g", 0, 0.5, 0.6494], ["In", "1c", 0.5, 0.5, 0.5], ["As", "1d", 0, 0, 0.5], ["As", "2g", 0, 0.5, 0.8707]], "relaxed_in": "r²SCAN", "starting_structure": "a calculated one from the Alexandria database"}, "values": {"filled_shells": {"Rh 4d": {"electrons_per_atom": 8.4, "centre_eV": -2.71, "lower_mark_eV": -5.0, "upper_mark_eV": -1.1}, "In 5s": {"electrons_per_atom": 1.2, "centre_eV": -6.26, "lower_mark_eV": -9.0, "upper_mark_eV": -2.0}, "In 5p": {"electrons_per_atom": 2.1, "centre_eV": null, "lower_mark_eV": null, "upper_mark_eV": -0.6}, "As 4s": {"electrons_per_atom": 1.6, "centre_eV": -12.03, "lower_mark_eV": -12.6, "upper_mark_eV": -7.0}, "As 4p": {"electrons_per_atom": 3.7, "centre_eV": -4.35, "lower_mark_eV": -6.1, "upper_mark_eV": -1.0}}, "states_at_the_fermi_level_per_eV_per_atom": 0.38, "mean_states_per_eV_per_atom_in_ranges_from_the_fermi_level": {"−1.5 to 0 eV": 0.55, "−0.3 to 0 eV": 0.52, "0 to 0.3 eV": 0.42, "0 to 1.5 eV": 0.48}, "shares_at_the_fermi_level_percent": {"Rh 4d": 44, "As 4p": 23, "Ca 3d": 14, "In 5p": 9, "As 4s": 2, "In 5s": 1, "the rest": 7}, "states_at_the_fermi_level_per_eV_per_atom_of_its_element": {"Ca 3d": 0.27, "Rh 4d": 0.42, "In 5s": 0.054, "In 5p": 0.35, "As 4s": 0.02, "As 4p": 0.29}}, "ground_state": {"method": "r²SCAN", "program": "our DFT code", "energy_above_hull_meV_per_atom": 82, "magnetic_order": "none"}, "notes_on_the_results": {"notes": ["Part of In 5p lies far down, among the s bands, which pull its lower mark down to −10.5 eV, and can pull its centre too, which comes out at −3.81 eV, so neither is given as a value.", "Within 1.5 eV of the Fermi level the density of states, per eV and atom and averaged over about 0.1 eV, is highest (0.93) at −1.45 eV. Within 1.5 eV of the Fermi level it is lowest (0.30) at the upper end of that range."]}, "run_times": {"this_property": ["Our DFT code, r²SCAN single point with density of states, 2 runs (10 atoms, 324 k-points, 1,536-point k-mesh for the density of states): 23 to 45 s each on 16 vCPUs.", "Of these, the runs added for the analysis of the shells (methods run: r²SCAN) used 6.1 vCPU-minutes.", "Of these, the runs added for the analysis of the Fermi level (methods run: r²SCAN) used 12 vCPU-minutes.", "A calculation may also rest on runs that weren't added for it."]}}